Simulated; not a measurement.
{"what": "The passage of one Cr atom through graphene with a single C vacancy, at 2% biaxial tension.", "series": ["Metals through graphene with a single C vacancy, at 2% biaxial tension (the metal changes)", "Cr through graphene with a single C vacancy, under biaxial tension (the strain changes)"], "method": "Plane-wave PAW DFT in our DFT code, with a smooth cutoff about 480 eV, Gaussian smearing of 0.05 eV, a dipole correction and a search for lower electronic states at each minimum and top. Structures, and every value that names no other method, are from r²SCAN+rVV10 on a shifted 2×2 k-mesh, at its own lattice constant. The values of HSE06+rVV10, rev-vdW-DF2, RPBE are single points at those structures, and not their own minima or saddles. HSE06's rVV10 has our DFT code's own fitted damping. RPBE has no dispersion. Each value under energies includes the change that r²SCAN+rVV10 gave on a shifted 4×4 k-mesh. The periodic cell is neutral, with one guest, and the sheet free-standing, with no substrate, metal film or field. Energies are static, with no zero-point or thermal terms, and with collinear spin and no spin–orbit coupling.", "search": "The learned potential PET-MAD-S 1.6 proposed the structures: it dropped the atom on up to ten spots of each face (or of one, where they're alike) and put it at 16 random places in the sheet, all within 2.3 Å of the defect's middle, and relaxed 7 ways through, of which 1 had its minima relaxed in DFT. The minima and tops given here were then relaxed in r²SCAN+rVV10, with every atom free and the cell fixed, the tops by a climbing elastic band. The atom was also dropped into the widest channel in r²SCAN+rVV10 itself. The path is the lowest over all those hops, which may be joined through copies by symmetry. Hops that looked far lower than the highest weren't climbed. No path was tried on which the atom stays behind in place of one of the sheet's, so a lower route may exist.", "lab_check": "The barriers are unchecked, as we found no measured one for a metal's passage through a known opening. Against related measurements, mostly on supported sheets or bulk crystals, r²SCAN+rVV10 missed two of our marks. Taking a top under the free atom's energy plus 0.3 eV as passable, it gave 4 of 5 reported outcomes (3 of them inferred with DFT's help), but not the only one that was blocked, Au at bilayer silica. For K on graphene it gave a binding 46% (0.46 eV) stronger, and a height just over 7% lower, than those on graphite, against marks of 25% and 7%. It met our marks on 6 bond lengths in graphene's holes (1.2% off on average; 4 are EXAFS fits of N-doped carbon powders) and on adatoms' sites and magnetism (5 of 6 right, but not Co's site).", "known_errors": "The search can miss a lower path or minimum. A second one, with other random starts and twice the effort, moved 5 of 58 random cases' barriers by over 0.1 eV: one down by 0.4 eV (53%), and four up by 8 to 14%. Another learned potential led DFT to a barrier over 0.1 eV lower in 2 of 27 (by 4 to 5%), and to such a deeper minimum in 1 of 28 (by 7% of its binding). Cells about twice as large moved 10 barriers by 0.05 eV on average (1.5% of their mean, but 45% of the smallest), and their binding energies by up to 7%, though the cases that depend most on the k-mesh weren't among them. In 4 cases VASP, on the same structures, differed by up to 0.02 eV in the barrier (at most 8%) and up to 0.13 eV in the binding energy (29% of that one).", "definitions": "A minimum counts if the guest has pulled none of the sheet's atoms from its place and lies within 3.1 Å of the defect's axis, or else only where no other was found. A landing is the lowest such one that an atom dropped from that side relaxed into, which can lie within the sheet, or at which the proposed paths stopped at over 0.5 Å from the middle on that side, if the way from there has the same top. A barrier is the path's top over that landing, so it leaves out the energy to get away again afterwards. The binding energy is the free atom's and the empty sheet's, less that of the deepest minimum that counts, which needn't lie on the path. A height is over the sheet's middle plane, as that lies about the atom. The solid metal is antiferromagnetic bcc Cr.", "empty_sheet": {"cell": "C71", "unstrained_lattice_constant_A": 2.455, "faces_are_alike": true, "widest_straight_channel_radius_to_the_nuclei_A": 1.55, "buckling_A": 0.01, "cell_moment_muB": {"r²SCAN+rVV10": 2.0, "HSE06+rVV10": 2.0, "rev-vdW-DF2": 2.0, "RPBE": 2.0}, "work_function_of_the_upper_face_eV": 4.54, "about": "This is the lowest form that was found from starts near the plain cut. One whose atoms have hopped to other sites could be lower.", "largest_move_as_the_opening_relaxed_A": 0.15}, "free_atom_moment_muB": {"r²SCAN+rVV10": 6.0, "HSE06+rVV10": 6.0, "rev-vdW-DF2": 6.0, "RPBE": 6.0}, "outcome": "In r²SCAN+rVV10 the opening holds the atom 6.0 eV more tightly than the perfect sheet does, so getting away costs more than passing.", "energies": {"barrier_from_above_eV": {"r²SCAN+rVV10": 2.63, "HSE06+rVV10": 2.59, "rev-vdW-DF2": 2.68, "RPBE": 2.91}, "binding_energy_eV": {"r²SCAN+rVV10": 6.46, "HSE06+rVV10": 6.25, "rev-vdW-DF2": 6.91, "RPBE": 6.18}, "top_over_the_free_atom_eV": {"r²SCAN+rVV10": -3.83, "HSE06+rVV10": -3.66, "rev-vdW-DF2": -4.22, "RPBE": -3.27}, "deepest_minimum_over_the_solid_metal_eV": {"r²SCAN+rVV10": -2.71}, "top_over_the_solid_metal_eV": {"r²SCAN+rVV10": -0.08}, "deepest_minimum_over_an_adatom_on_the_perfect_sheet_eV": {"r²SCAN+rVV10": -5.96, "HSE06+rVV10": -5.92, "rev-vdW-DF2": -6.41, "RPBE": -6.14}, "top_over_an_adatom_on_the_perfect_sheet_eV": {"r²SCAN+rVV10": -3.33, "HSE06+rVV10": -3.33, "rev-vdW-DF2": -3.73, "RPBE": -3.23}}, "agreement": {"barrier_from_above": "The 4 functionals span 0.32 eV (12% of r²SCAN+rVV10's value), and agree on the sign.", "binding_energy": "The 4 functionals span 0.73 eV (11% of r²SCAN+rVV10's value), and agree on the sign.", "top_over_the_free_atom": "The 4 functionals span 0.95 eV (25% of r²SCAN+rVV10's value), and agree on the sign."}, "rates": {"about": "log₁₀ of the passages a second of an atom at the upper landing, by Arrhenius's law with an assumed, and not calculated, attempt frequency of 10¹³ per second. It leaves out getting away on the far side, and the atom's leaving by easier ways.", "at_100_C": {"r²SCAN+rVV10": -22.5, "HSE06+rVV10": -22.0, "rev-vdW-DF2": -23.2, "RPBE": -26.3, "spread_in_decades": 4.3}, "at_400_C": {"r²SCAN+rVV10": -6.7, "HSE06+rVV10": -6.4, "rev-vdW-DF2": -7.1, "RPBE": -8.8, "spread_in_decades": 2.4}}, "landing_from_above": {"height_A": 1.09, "nearest_neighbours_A": {"C": [1.86, 1.86, 1.86]}, "guest_hirshfeld_moment_muB": 2.39, "guest_bader_charge_e": 1.21, "largest_move_of_a_sheet_atom_A": 0.27, "cell_moment_muB": {"r²SCAN+rVV10": 2.0, "HSE06+rVV10": 2.0, "rev-vdW-DF2": 2.0, "RPBE": 2.0}, "work_function_of_the_upper_face_eV": 4.0}, "top_of_the_path": {"height_A": -0.0, "nearest_neighbours_A": {"C": [1.75, 1.75, 1.75]}, "guest_hirshfeld_moment_muB": 2.39, "guest_bader_charge_e": 1.15, "largest_move_of_a_sheet_atom_A": 0.24, "cell_moment_muB": {"r²SCAN+rVV10": 2.0, "HSE06+rVV10": 2.0, "rev-vdW-DF2": 2.43, "RPBE": 2.09}, "work_function_of_the_upper_face_eV": 4.59, "energy_of_bending_the_sheet_alone_eV": 1.03}, "path": {"about": "From above to below, in r²SCAN+rVV10, without the finer mesh. Energies count from the landing from above, and the images' include the smearing's entropy.", "steps": [{"minimum_eV": 0.0, "height_A": 1.09, "nearest_neighbours_A": {"C": [1.86, 1.86, 1.86]}}, {"hop": "climbed", "top_eV": 2.64, "images_height_A": [1.09, 0.89, -0.0, -0.89, -1.09], "images_eV": [0.0, 0.26, 2.64, 0.25, 0.0], "images_cell_moment_muB": [2.0, 2.0, 2.0, 2.0, 2.0]}, {"minimum_eV": 0.0, "height_A": -1.09, "nearest_neighbours_A": {"C": [1.86, 1.86, 1.86]}}], "crosses_this_far_from_the_axis_A": 0.0}, "structures": {"about": "Cartesian positions in Å, from r²SCAN+rVV10, of the guest and of 24 of the sheet's atoms about its way.", "cell": [[15.023, 0.0, 0.0], [-7.512, 13.01, 0.0], [0.0, 0.0, 14.0]], "empty": ["C 1.31 -0.76 0.00", "C -1.23 2.18 0.00", "C 0.05 1.59 0.00", "C -1.24 3.63 0.00", "C 1.23 -2.16 0.00", "C 2.50 -2.89 0.00", "C 2.49 0.01 0.00", "C 3.75 -0.72 0.00", "C 1.28 2.21 0.00", "C 2.52 1.47 0.00", "C 0.01 4.36 0.00", "C 1.27 3.66 0.00", "C 3.75 -2.16 0.00", "C 3.76 2.17 0.00", "C -3.77 -0.74 0.00", "C -3.77 -2.18 0.00", "C -2.53 -2.93 0.00", "C -2.50 -0.02 0.00", "C -1.35 -0.83 0.00", "C -3.74 2.16 0.00", "C -2.49 1.44 0.00", "C 0.00 -4.34 0.00", "C -1.28 -2.21 0.00", "C -0.01 -2.92 0.00"], "landing_from_above": ["Cr 0.00 0.00 1.23", "C 1.37 -0.79 0.26", "C -1.27 2.22 0.11", "C 0.00 1.58 0.26", "C -1.26 3.65 0.01", "C 1.29 -2.20 0.10", "C 2.53 -2.92 0.00", "C 2.55 -0.01 0.10", "C 3.79 -0.73 0.00", "C 1.27 2.22 0.10", "C 2.52 1.45 0.09", "C 0.00 4.36 -0.01", "C 1.26 3.65 0.00", "C 3.77 -2.18 -0.01", "C 3.76 2.17 0.01", "C -3.79 -0.73 0.01", "C -3.77 -2.18 -0.01", "C -2.53 -2.92 0.00", "C -2.55 -0.01 0.11", "C -1.37 -0.79 0.26", "C -3.76 2.17 0.01", "C -2.52 1.45 0.09", "C 0.00 -4.34 0.01", "C -1.29 -2.20 0.11", "C 0.00 -2.91 0.09"], "top_of_the_path": ["Cr 0.00 0.00 0.00", "C 1.52 -0.88 0.00", "C -1.29 2.28 0.00", "C 0.00 1.75 0.00", "C -1.28 3.70 0.00", "C 1.33 -2.26 0.00", "C 2.56 -2.96 0.00", "C 2.62 -0.02 0.00", "C 3.84 -0.74 0.00", "C 1.29 2.28 0.00", "C 2.54 1.46 0.00", "C 0.00 4.39 0.00", "C 1.28 3.70 0.00", "C 3.80 -2.19 0.00", "C 3.77 2.18 0.00", "C -3.84 -0.74 0.00", "C -3.80 -2.19 0.00", "C -2.56 -2.96 0.00", "C -2.62 -0.02 0.00", "C -1.51 -0.87 0.00", "C -3.77 2.18 0.00", "C -2.54 1.46 0.00", "C 0.00 -4.35 0.00", "C -1.33 -2.26 0.00", "C 0.00 -2.93 0.00"]}, "run_times": ["relaxation with r²SCAN+rVV10 in our DFT code (2 atoms): 4 s on 8 vCPUs (AMD EPYC).", "starting structures, relaxed by the learned potential PET-MAD-S 1.6 (71 atoms): 61 s on 4 vCPUs (AMD EPYC).", "r²SCAN+rVV10 relaxations in our DFT code, with searches for lower electronic states, 17 runs (71 to 72 atoms): 140 to 906 s each on 16 vCPUs (AMD EPYC, Intel Xeon).", "a search for resting places and paths, by the learned potential PET-MAD-S 1.6 (72 atoms): 250 s on 8 vCPUs (Intel Xeon).", "r²SCAN+rVV10 climbing elastic band in our DFT code, with a search for lower electronic states at its top (72 atoms): 985 s on 16 vCPUs (Intel Xeon).", "single points in our DFT code, with searches for lower electronic states, by r²SCAN+rVV10, rev-vdW-DF2, RPBE, 4 runs (1 to 72 atoms): 35 to 570 s each on 16 vCPUs (AMD EPYC, Intel Xeon).", "HSE06+rVV10 single point in our DFT code, started from r²SCAN+rVV10's, with searches for lower electronic states, 3 runs (71 to 72 atoms): 24 to 40 s each on one H100.", "single points in our DFT code, with searches for lower electronic states, by r²SCAN+rVV10 (71 atoms): 195 s on 16 vCPUs (AMD EPYC 9755).", "HSE06+rVV10 single point in our DFT code, started from r²SCAN+rVV10's, with searches for lower electronic states (1 atoms): 17 s on one H200.", "r²SCAN+rVV10 relaxation of the solid metal in our DFT code (2 atoms): 10 s on 8 vCPUs (AMD EPYC)."]}